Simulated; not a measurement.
{"material": "amorphous Ga₀.₇Si₀.₃O₁.₆₅ on InGaAs₂", "family": "amorphous insulators on silicon, germanium and other cubic channels", "design": {"channel": "InGaAs2", "host": "Ga", "guest": "Si", "share": 0.3, "nitrogen": 0}, "what": "one cell of amorphous Ga₀.₇Si₀.₃O₁.₆₅", "formula": "Ga32O76Si14", "method": "Quenched from the melt with the learned potential PET-MAD, which also gave the vibrations, and relaxed with its cell in r²SCAN (our DFT code). The gap with vibrations is from one snapshot, so its difference from the gap at rest is noisy. A gap is at Γ. It passes over one filled level for every 20 anions, and up to as many empty ones that are spread over fewer than ten atoms. The optical permittivity is from r²SCAN in VASP.", "check_against_measurements": {"summary": "This method failed its check, against internal photoemission from one group on 12 channels and photoemission from seven groups on silicon. Between channels, a change in the insulator's conduction edge over the channel's valence edge was 0.68 eV off (root mean square), where 0.5 was allowed and predicting no change gives 0.70. A change of insulator was 0.69 eV off for electrons, against 0.64, and 0.87 for holes, against 0.92. Without silica, both were about twice as far off as predicting no change. Against internal photoemission, the conduction edges of insulators other than silica lay 0.5 eV too low on silicon, on average, and 0.5 eV too high on germanium. Barriers for holes were 0.7 eV too high on average, and Al₂O₃'s and HfO₂'s on silicon 0.9 to 2.3 eV too high. Nine of the alloy channels weren't compared, SiGe among them. The channel's gap, which the barrier for electrons subtracts, is unchecked, as are the density, the permittivity and the bonds.", "properties": {}}, "caveats": ["By our own rule, a cell is partly crystallised if its cations' strongest Bragg peak is over half a perfect crystal's. Glassy ones have 0.15 to 0.4 of it, and some lie between.", "The hybrid's gaps of these glasses can miss those of real films by about 2 eV either way. Silica's is 9.9 eV against a measured 8.9 (Afanas'ev and Stesmans, 2000)."], "quench_ps": 14.7, "partly_crystallised": false, "density_g_cm3": 3.806, "optical_permittivity_zz": 2.835, "gap_ev": {"r2scan": 3.032, "hse06": 4.22, "dielectric_dependent_pbe0": 6.024, "dielectric_dependent_pbe0_with_vibrations": 5.632}, "cations": {"Ga": {"anions_around": 4.25, "median_bond_angstrom": 1.878}, "Si": {"anions_around": 4.0, "median_bond_angstrom": 1.628}}, "largest_force_left_ev_angstrom": 0.06, "structure_from_learned_potential": {"lattice_angstrom": [[12.047, 0.0, 0.0], [0.0, 12.047, 0.0], [0.0, 0.0, 12.047]], "sites_fractional": [["O", 0.1917, 0.8351, 0.4567], ["O", 0.9373, 0.3719, 0.9449], ["O", 0.3298, 0.6653, 0.5257], ["Si", 0.1636, 0.2105, 0.7519], ["Si", 0.2319, 0.8073, 0.0098], ["Ga", 0.0464, 0.9892, 0.0461], ["Ga", 0.8519, 0.6071, 0.1306], ["O", 0.2535, 0.3117, 0.7228], ["O", 0.4326, 0.998, 0.2061], ["O", 0.9705, 0.0423, 0.9285], ["Ga", 0.723, 0.0945, 0.0259], ["Ga", 0.5726, 0.0291, 0.1815], ["Si", 0.2054, 0.9635, 0.4144], ["Si", 0.8367, 0.7126, 0.3651], ["O", 0.0546, 0.4488, 0.3277], ["O", 0.4233, 0.1556, 0.642], ["Ga", 0.2385, 0.7749, 0.5883], ["O", 0.334, 0.1259, 0.9996], ["Ga", 0.2795, 0.4637, 0.7682], ["O", 0.219, 0.3321, 0.0815], ["O", 0.3325, 0.4676, 0.9111], ["Ga", 0.6903, 0.4951, 0.332], ["Ga", 0.47, 0.4661, 0.9911], ["O", 0.9053, 0.8414, 0.8777], ["Ga", 0.8932, 0.6991, 0.8636], ["Ga", 0.4644, 0.1866, 0.9803], ["Ga", 0.0658, 0.5772, 0.4106], ["Si", 0.5711, 0.1477, 0.3709], ["O", 0.5099, 0.3246, 0.044], ["O", 0.7297, 0.9834, 0.5291], ["O", 0.8383, 0.0861, 0.3624], ["O", 0.6018, 0.5491, 0.4493], ["Ga", 0.9094, 0.1546, 0.7037], ["O", 0.7563, 0.0031, 0.9155], ["O", 0.1194, 0.7149, 0.6514], ["O", 0.0534, 0.5205, 0.5673], ["O", 0.4716, 0.7854, 0.7748], ["Ga", 0.1163, 0.648, 0.1678], ["O", 0.211, 0.6763, 0.0447], ["O", 0.2288, 0.9608, 0.2808], ["O", 0.793, 0.3933, 0.3615], ["O", 0.5247, 0.8966, 0.595], ["Ga", 0.5983, 0.9112, 0.4634], ["Ga", 0.0002, 0.3705, 0.6034], ["Ga", 0.7205, 0.9778, 0.6868], ["Ga", 0.3672, 0.3052, 0.6141], ["O", 0.3796, 0.8026, 0.297], ["Si", 0.877, 0.9698, 0.8693], ["O", 0.6871, 0.8374, 0.7286], ["O", 0.7444, 0.2442, 0.0726], ["O", 0.9737, 0.6859, 0.1492], ["O", 0.2943, 0.8293, 0.8905], ["O", 0.5792, 0.5587, 0.9663], ["O", 0.5918, 0.013, 0.3531], ["Ga", 0.87, 0.3368, 0.0728], ["O", 0.1749, 0.6435, 0.3168], ["Ga", 0.6197, 0.3044, 0.1498], ["Ga", 0.032, 0.1498, 0.2095], ["Si", 0.0662, 0.6001, 0.6885], ["O", 0.6237, 0.0854, 0.7187], ["O", 0.7753, 0.6227, 0.2719], ["O", 0.445, 0.1698, 0.3942], ["O", 0.0999, 0.0463, 0.439], ["O", 0.3116, 0.8619, 0.0999], ["O", 0.1104, 0.861, 0.0158], ["Ga", 0.3107, 0.6964, 0.3716], ["O", 0.1191, 0.1154, 0.0911], ["O", 0.9608, 0.6778, 0.3918], ["O", 0.9508, 0.6248, 0.7525], ["O", 0.7866, 0.4671, 0.1026], ["O", 0.7233, 0.0005, 0.1554], ["O", 0.3839, 0.5173, 0.1105], ["Si", 0.7744, 0.1058, 0.478], ["O", 0.591, 0.7716, 0.4112], ["O", 0.7461, 0.4194, 0.8506], ["O", 0.9968, 0.2948, 0.4711], ["Ga", 0.4212, 0.5274, 0.5141], ["Ga", 0.9328, 0.3552, 0.34], ["O", 0.3855, 0.4662, 0.6598], ["O", 0.8136, 0.6382, 0.9758], ["Ga", 0.8342, 0.9731, 0.2606], ["O", 0.584, 0.6816, 0.6144], ["O", 0.6636, 0.1847, 0.4595], ["O", 0.8427, 0.2244, 0.8153], ["O", 0.9156, 0.4065, 0.7171], ["O", 0.4344, 0.3721, 0.4883], ["Ga", 0.2467, 0.4837, 0.0396], ["Ga", 0.1625, 0.3723, 0.2256], ["O", 0.9458, 0.2838, 0.1972], ["Si", 0.3737, 0.8761, 0.7941], ["Ga", 0.3145, 0.0386, 0.6234], ["Ga", 0.2094, 0.2023, 0.0045], ["Ga", 0.1161, 0.1955, 0.4503], ["O", 0.961, 0.0153, 0.1817], ["O", 0.87, 0.0054, 0.7344], ["O", 0.1303, 0.5, 0.1352], ["Si", 0.4997, 0.1132, 0.7515], ["Ga", 0.719, 0.5154, 0.9582], ["O", 0.1457, 0.5264, 0.7674], ["O", 0.2463, 0.257, 0.503], ["Ga", 0.4269, 0.4739, 0.2477], ["O", 0.4923, 0.2152, 0.8353], ["O", 0.8482, 0.164, 0.5697], ["O", 0.5965, 0.1851, 0.2422], ["O", 0.5708, 0.0931, 0.0374], ["O", 0.7707, 0.6836, 0.481], ["Ga", 0.3506, 0.2815, 0.3928], ["Si", 0.5675, 0.8, 0.6806], ["O", 0.3001, 0.885, 0.6778], ["O", 0.5797, 0.4279, 0.2412], ["O", 0.313, 0.3709, 0.2794], ["Si", 0.3401, 0.9061, 0.2223], ["O", 0.822, 0.8358, 0.3188], ["O", 0.1291, 0.2308, 0.2968], ["Si", 0.6366, 0.6738, 0.4895], ["Si", 0.863, 0.3562, 0.8309], ["O", 0.05, 0.2298, 0.6728], ["O", 0.2073, 0.0925, 0.7117], ["O", 0.4271, 0.0018, 0.7949], ["O", 0.4011, 0.5673, 0.3619], ["O", 0.1318, 0.2253, 0.8777], ["O", 0.312, 0.0131, 0.4787]]}, "structure_after_r2scan": {"lattice_angstrom": [[11.875, 0.239, 0.077], [0.239, 11.76, 0.35], [0.077, 0.35, 12.013]], "sites_fractional": [["O", 0.193, 0.831, 0.4601], ["O", 0.9346, 0.3746, 0.9389], ["O", 0.3423, 0.6593, 0.5191], ["Si", 0.1571, 0.1956, 0.7577], ["Si", 0.2345, 0.8222, 0.0042], ["Ga", 0.0361, 0.9984, 0.0583], ["Ga", 0.8473, 0.6232, 0.1159], ["O", 0.2524, 0.2943, 0.7342], ["O", 0.4377, 0.0026, 0.1925], ["O", 0.9137, 0.0476, 0.9737], ["Ga", 0.7414, 0.0943, 0.0161], ["Ga", 0.5806, 0.034, 0.178], ["Si", 0.2013, 0.9643, 0.4144], ["Si", 0.8245, 0.7081, 0.3629], ["O", 0.0475, 0.4596, 0.3228], ["O", 0.4256, 0.1442, 0.6381], ["Ga", 0.2561, 0.7683, 0.5906], ["O", 0.3371, 0.1357, 0.9918], ["Ga", 0.2675, 0.4517, 0.7635], ["O", 0.208, 0.3386, 0.0731], ["O", 0.3222, 0.4813, 0.9004], ["Ga", 0.6782, 0.4955, 0.3231], ["Ga", 0.461, 0.482, 0.9793], ["O", 0.9221, 0.8418, 0.8915], ["Ga", 0.8603, 0.7232, 0.8335], ["Ga", 0.4685, 0.1962, 0.9697], ["Ga", 0.062, 0.5854, 0.4046], ["Si", 0.5681, 0.1384, 0.3707], ["O", 0.5083, 0.3348, 0.0321], ["O", 0.7622, 0.9803, 0.5299], ["O", 0.8421, 0.1011, 0.3598], ["O", 0.5926, 0.5331, 0.4593], ["Ga", 0.8956, 0.1614, 0.7073], ["O", 0.7308, 0.9846, 0.9111], ["O", 0.1445, 0.7059, 0.6693], ["O", 0.0495, 0.5336, 0.5612], ["O", 0.5047, 0.772, 0.7894], ["Ga", 0.1049, 0.6606, 0.1633], ["O", 0.1989, 0.6914, 0.0391], ["O", 0.23, 0.9708, 0.281], ["O", 0.7851, 0.394, 0.3653], ["O", 0.5979, 0.8804, 0.6144], ["Ga", 0.6514, 0.8915, 0.4564], ["Ga", 0.9973, 0.3799, 0.6071], ["Ga", 0.7267, 0.9621, 0.6848], ["Ga", 0.3628, 0.2973, 0.6144], ["O", 0.3876, 0.8082, 0.2995], ["Si", 0.8625, 0.9648, 0.882], ["O", 0.7329, 0.7988, 0.7537], ["O", 0.7536, 0.2466, 0.0723], ["O", 0.9603, 0.7099, 0.1446], ["O", 0.3146, 0.8243, 0.8926], ["O", 0.5695, 0.5781, 0.9628], ["O", 0.5997, 0.0024, 0.3547], ["Ga", 0.8755, 0.3411, 0.0748], ["O", 0.1726, 0.6522, 0.309], ["Ga", 0.6194, 0.303, 0.1388], ["Ga", 0.0387, 0.1412, 0.2341], ["Si", 0.0612, 0.6031, 0.6861], ["O", 0.6366, 0.084, 0.7092], ["O", 0.7651, 0.6317, 0.2654], ["O", 0.4376, 0.1568, 0.3868], ["O", 0.0893, 0.0487, 0.4347], ["O", 0.3049, 0.8656, 0.1042], ["O", 0.1224, 0.9008, 0.9865], ["Ga", 0.3104, 0.6975, 0.3655], ["O", 0.1093, 0.1225, 0.1002], ["O", 0.9566, 0.6949, 0.376], ["O", 0.9415, 0.6445, 0.7349], ["O", 0.7895, 0.4773, 0.1022], ["O", 0.7339, 0.9987, 0.1543], ["O", 0.3704, 0.5266, 0.099], ["Si", 0.7793, 0.1141, 0.4793], ["O", 0.5859, 0.7577, 0.4364], ["O", 0.733, 0.4276, 0.8559], ["O", 0.9958, 0.3063, 0.4761], ["Ga", 0.4261, 0.5156, 0.5023], ["Ga", 0.9287, 0.3628, 0.3405], ["O", 0.3748, 0.4546, 0.6524], ["O", 0.8033, 0.6516, 0.9634], ["Ga", 0.8335, 0.9793, 0.2703], ["O", 0.6138, 0.6511, 0.6395], ["O", 0.6546, 0.1777, 0.4615], ["O", 0.8304, 0.2261, 0.8234], ["O", 0.8965, 0.4104, 0.7109], ["O", 0.4331, 0.3591, 0.4823], ["Ga", 0.2333, 0.4956, 0.0303], ["Ga", 0.1529, 0.3752, 0.2192], ["O", 0.953, 0.2884, 0.2037], ["Si", 0.4002, 0.865, 0.7965], ["Ga", 0.3159, 0.0332, 0.6246], ["Ga", 0.2034, 0.2037, 0.0062], ["Ga", 0.1122, 0.198, 0.461], ["O", 0.9743, 0.0009, 0.2077], ["O", 0.8714, 0.0068, 0.7457], ["O", 0.1137, 0.5109, 0.1269], ["Si", 0.5102, 0.1083, 0.747], ["Ga", 0.712, 0.5278, 0.9591], ["O", 0.1214, 0.4982, 0.7605], ["O", 0.243, 0.255, 0.5103], ["Ga", 0.4183, 0.4743, 0.2349], ["O", 0.4969, 0.2159, 0.8211], ["O", 0.8443, 0.1782, 0.569], ["O", 0.5978, 0.1852, 0.2427], ["O", 0.5844, 0.1121, 0.0368], ["O", 0.7741, 0.6515, 0.4803], ["Ga", 0.3437, 0.2764, 0.3908], ["Si", 0.6091, 0.7696, 0.7021], ["O", 0.3335, 0.8719, 0.6744], ["O", 0.5755, 0.4309, 0.2292], ["O", 0.3053, 0.3725, 0.2736], ["Si", 0.3431, 0.9138, 0.2196], ["O", 0.7864, 0.8447, 0.3485], ["O", 0.1356, 0.2321, 0.3051], ["Si", 0.6397, 0.6494, 0.5059], ["Si", 0.8518, 0.3612, 0.8324], ["O", 0.0445, 0.2288, 0.6771], ["O", 0.2034, 0.0763, 0.7145], ["O", 0.4478, 0.9922, 0.7993], ["O", 0.4003, 0.5643, 0.3493], ["O", 0.1164, 0.1967, 0.8828], ["O", 0.3029, 0.0131, 0.4815]]}, "run_times": ["r²SCAN and HSE06 on the channel's crystal in our DFT code (8 atoms): 279 s on 16 vCPUs (AMD EPYC).", "melt, quench and vibrations of the glass with PET-MAD, 6 runs (122 atoms): 1,129 to 1,487 s each on 4 vCPUs (Intel Xeon).", "r²SCAN relaxation of the glass in our DFT code, 6 runs (122 atoms): 143 to 1,063 s each on 16 vCPUs (AMD EPYC, Intel Xeon).", "levels of the glass in our DFT code, once with HSE06 and twice with dielectric-dependent PBE0, 6 runs (122 atoms): 358 to 1,308 s each on 16 vCPUs (AMD EPYC, Intel Xeon).", "melt and quench of the insulator on the channel with PET-MAD, 10 runs (267 atoms): 806 to 2,492 s each on 16 vCPUs (AMD EPYC, Intel Xeon).", "r²SCAN relaxation of the stack in our DFT code, 10 runs (267 atoms): 362 to 891 s each on 16 vCPUs (AMD EPYC, Intel Xeon)."]}